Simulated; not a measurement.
{"formula": "Sr3Pd4Si4", "space_group": "Immm", "property": "plasma frequency and Fermi velocity", "method": {"name": "r²SCAN", "program": "The DFT code and BoltzTraP2 26.3.1", "known_error": "In our tests on 28 metals, its plasma frequencies missed the measured ones by 13% in the median and were mostly too high, most of all in the magnets Fe and FeSn, at 1.7 and 2.6 times the measured."}, "notes": ["BoltzTraP2 interpolated the bands from 3049 irreducible k-points. The sums over the Fermi surface are at 300 K, without spin–orbit coupling. The plasma frequency is Drude's, unscreened. All electrons are taken to have one mean free path λ, which isn't calculated. Correlations that make electrons heavier are left out."], "structure": {"cell": {"a": 4.274, "b": 4.44, "c": 24.287}, "sites": [["Sr", "2a", 0, 0, 0], ["Sr", "4j", 0.5, 0, 0.1459], ["Pd", "4i", 0, 0, 0.248], ["Pd", "4j", 0.5, 0, 0.3998], ["Si", "4i", 0, 0, 0.4518], ["Si", "4j", 0.5, 0, 0.2984]], "relaxed_in": "r²SCAN", "starting_structure": "a calculated one from the Open Quantum Materials Database"}, "values": {"plasma_frequency_eV": 3.87, "rms_fermi_velocity_1e5_m_per_s": 5.19, "resistivity_times_mean_free_path_1e-16_ohm_m2": 18.1, "lowest_plasma_frequency_eV": 2.45, "highest_plasma_frequency_eV": 4.77, "resistivity_times_mean_free_path_along_best_axis_1e-16_ohm_m2": 12.7, "resistivity_times_mean_free_path_along_worst_axis_1e-16_ohm_m2": 44.6}, "ground_state": {"method": "r²SCAN", "program": "dft", "energy_above_hull_meV_per_atom": 16, "magnetic_order": "none"}, "notes_on_the_results": {"notes": ["The plasma frequency is 4.77 eV along a, 4.03 along b and 2.45 along c, with a root mean square of 3.87. On their own k-mesh, these sums have 0.45 states per eV and atom at the Fermi level.", "The resistivity times λ is 12.7 × 10⁻¹⁶ Ω m² along a, 15.5 along b and 44.6 along c, with a harmonic mean of 18.1."]}, "run_times": {"this_property": ["r²SCAN single point with band energies, 11 runs (11 atoms, 200 k-points): from 11 s (bands at 75 k-points) to 33 s (bands at 1,056 k-points) on 16 vCPUs (AMD EPYC), summing to 3.9 min.", "BoltzTraP2, band interpolation and Boltzmann transport, 5 runs (11 atoms): from 4 s (9 bands, 75 irreducible k-points) to 89 s (9 bands, 3,049 irreducible k-points) on 4 vCPUs (AMD EPYC), summing to 1.9 min.", "Together these used 70 vCPU-minutes."]}}